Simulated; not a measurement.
{"formula": "Nb2Fe3Ge", "space_group": "P6_3/mmc", "property": "magnetic moments under pressure", "method": {"name": "r²SCAN, from cells of slightly less and more volume with the shape and atoms relaxed, at 0 K", "program": "dft", "known_error": "In our tests of r²SCAN on three strongly magnetic metals, the net moment's fall with pressure was within 12% of the measured one in two of them, but three times too small in YFe₂, and in 29 crystals whose d ln m/d ln V was 1 or more, another meta-GGA found no magnetic order in half, and typically differed by a factor of two in the rest."}, "notes": ["The remaining notes are on the crystal's structure and ground state.", "r²SCAN puts the magnetic metals Cr, Fe and Co too low in energy beside many of their compounds, so one that has been made can seem unstable, most of all where that element is among its competing phases.", "r²SCAN can give a metal moments that are too large, or that the real one lacks, and can choose the wrong order."], "values": {"log_moment_slope_with_log_volume": 1.65, "hydrostatic_bulk_modulus_GPa": 170}, "structure": {"cell": {"a": 4.856, "c": 8.151}, "sites": [["Nb", "4f", "1/3", "2/3", 0.0634], ["Fe", "6h", 0.8286, 0.6572, 0.25], ["Ge", "2a", 0, 0, 0]], "relaxed_in": "r²SCAN", "starting_structure": "a calculated one from the Open Quantum Materials Database"}, "ground_state": {"method": "r²SCAN", "program": "dft", "energy_above_hull_meV_per_atom": 19, "magnetic_order": "antiferromagnetic"}, "notes_on_the_results": {"notes": ["With 2% less and more volume (steps of 0.02 in ln V), and the shape and atoms relaxed, in the same magnetic order, the pressure changes by +3.54 and −3.26 GPa, which is a bulk modulus of 170 GPa. Each 1% of volume changes a by 0.29% and c by 0.43%.", "The integral of the spin density's size, which is 1.42 μB per atom, changes by −3.36% when squeezed and by +3.23% when stretched, so d ln m/d ln V is 1.65."]}, "run_times": {"this_property": ["r²SCAN relaxation in a fixed cell, 7 runs (12 atoms, 600 k-points, spin-polarised): from 20 s (1 step) to 57 s (4 steps) on 16 vCPUs, summing to 4.4 min."]}}